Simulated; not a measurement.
{"formula": "CsTi3Bi5", "space_group": "P6/mmm", "property": "the elastic constants, and the bulk, shear and Young's moduli", "method": {"name": "small strains, starting from the crystal as relaxed in r²SCAN+rVV10", "program": "our DFT code", "run_in": "r²SCAN+rVV10", "as_run": ["Our DFT code strained the relaxed crystal, in r²SCAN+rVV10."], "by_quantity": ["bulk modulus: r²SCAN+rVV10, Hill's mean"], "in_general": "The cell is strained slightly along each independent direction, its atoms are relaxed, and the elastic constants are read from the stresses, in the ground state's own method and magnetic order. The moduli are Hill's means for a dense polycrystal at 0 K. They say how a perfect crystal gives at first, and nothing of when it yields or breaks. Our DFT code, VASP or ABINIT gives the forces and stresses, and our own scripts fit the constants to them. Outside our DFT code they also relax the atoms, and they correct VASP's stress for its cutoff."}, "notes": ["Our DFT code strained the relaxed crystal, in r²SCAN+rVV10."], "caution": "Some of these results are doubtful; see the notes after them.", "structure": {"cell": {"a": 5.782, "c": 9.396}, "sites": [["Cs", "1a", 0, 0, 0], ["Ti", "3g", 0.5, 0, 0.5], ["Bi", "1b", 0, 0, 0.5], ["Bi", "4h", "1/3", "2/3", 0.2419]], "relaxed_in": "r²SCAN+rVV10", "starting_structure": "a calculated one from the Open Quantum Materials Database"}, "values": {"bulk_modulus_in_GPa": 32, "shear_modulus_in_GPa": 18, "Young's_modulus_in_GPa": 44}, "notes_on_the_results": {"notes": ["Elastic constants in GPa (atoms relaxed under strains of about 2%, x along a and y in the plane of a and b): C₁₁ = 89.5, C₁₂ = 38.8, C₁₃ = 15.4, C₃₃ = 27.5, C₄₄ = 12.5.", "A polycrystal, by Hill's mean: bulk modulus 31.8 GPa, shear modulus 17.6 GPa, Young's modulus 44.5 GPa, Poisson's ratio 0.27. The crystal is so anisotropic that the mean is only a rough guide, since Reuss's and Voigt's bounds put the bulk modulus between 25.1 and 38.4 GPa."]}, "run_times": {"this_calculation": ["Our DFT code, r²SCAN+rVV10 relaxation in a fixed cell for the elastic constants, 2 runs (9 atoms, 1,152 k-points, 4 steps): 2.3 min each on 4 vCPUs (AMD EPYC).", "Our DFT code, r²SCAN+rVV10 relaxation in a fixed cell for the elastic constants (9 atoms, 1,152 k-points, 4 steps): 4.8 min on 16 vCPUs (Intel Xeon).", "Our DFT code, r²SCAN+rVV10 relaxation in a fixed cell for the elastic constants (9 atoms, 1,152 k-points, 4 steps): 36 s on one H100 GPU.", "Together these used 94 vCPU-minutes and 36 s of an H100."]}}